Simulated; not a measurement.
{"formula": "LaCo2Zn9", "space_group": "I4_1/amd", "property": "electric field gradients and quadrupole couplings", "method": {"name": "r²SCAN", "program": "dft", "known_error": "These runs use the DFT code's usual PAW data, as the ground state did."}, "notes": ["The gradients are for atoms at rest. Vzz is the tensor's principal value of largest size. A coupling is the size of eQVzz/h, for the isotope's tabulated quadrupole moment Q (Stone, IAEA, INDC(NDS)-0833, 2021). A site's number counts its element's sites in the structure's order.", "The gradients are those of the magnetic state, whose order, uneven filling of the orbitals or slight distortion can give a site a gradient or an asymmetry that the structure's symmetry forbids. Where it makes a site's atoms differ, the largest is given. An NQR line leaves out the hyperfine field of that order, which would split it.", "The remaining notes are on the crystal's structure and ground state.", "r²SCAN puts the magnetic metals Cr, Fe and Co too low in energy beside many of their compounds, so one that has been made can seem unstable, most of all where that element is among its competing phases.", "r²SCAN can give a metal moments that are too large, or that the real one lacks, and can choose the wrong order."], "caution": "Some of these results are doubtful; see the notes after them.", "values": {"sites": {"La": {"Vzz_1e21_V_per_m2": 1.1, "asymmetry": 0.0, "isotope": "139La", "quadrupole_coupling_size_MHz": 5.5, "highest_NQR_line_MHz": 1.18}, "Co": {"Vzz_1e21_V_per_m2": 5.78, "asymmetry": 0.43, "Vzz_axis": "towards a neighbouring Zn", "isotope": "59Co", "quadrupole_coupling_size_MHz": 58.7, "highest_NQR_line_MHz": 12.3}, "Zn1": {"Vzz_1e21_V_per_m2": 3.06, "asymmetry": 0.0, "isotope": "67Zn", "quadrupole_coupling_size_MHz": 9.02, "highest_NQR_line_MHz": 2.7}, "Zn2": {"Vzz_1e21_V_per_m2": -4.58, "asymmetry": 0.42, "isotope": "67Zn", "quadrupole_coupling_size_MHz": 13.5, "highest_NQR_line_MHz": 3.93}}}, "structure": {"origin_choice": 2, "cell": {"a": 10.426, "c": 6.72}, "sites": [["La", "4a", 0, 0.75, 0.125], ["Co", "8d", 0, 0, 0.5], ["Zn", "4b", 0, 0.25, 0.375], ["Zn", "32i", 0.1227, 0.0444, 0.1904]], "relaxed_in": "r²SCAN", "starting_structure": "a calculated one from the Alexandria database"}, "ground_state": {"method": "r²SCAN", "program": "dft", "energy_above_hull_meV_per_atom": 42, "magnetic_order": "antiferromagnetic"}, "notes_on_the_results": {"notes": ["At La, Zn1 and Zn2, a coarser mesh of k-points may change the gradient by up to a quarter, or by 0.04 × 10²¹ V/m² where it is small."]}, "run_times": {"this_property": ["r²SCAN single point with electric field gradients (24 atoms, 500 k-points, spin-polarised): 3.3 min on 16 vCPUs (Intel Xeon).", "r²SCAN single point with electric field gradients on a coarser k-mesh as a check (24 atoms, 256 k-points, spin-polarised): 7.0 min on 4 vCPUs (Intel Xeon).", "Together these used 81 vCPU-minutes."]}}